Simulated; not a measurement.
{"series": "Loss of an alkene from X in MoX5, in the gas", "what_changes": "the ligand X", "about": "These values are gathered from the members' own records, and the series may have further members that aren't given here. A pair of members is compared in the methods that have both. The methods disagree on it if two put it in opposite orders, each by more than any stated margin, and it's otherwise too close to tell if one is within that margin. Signs are counted likewise. A percentage is null where the mean size is within the margin. Agreement between methods doesn't show that they're right.", "quantities": [{"quantity": "the reaction's enthalpy at 298 K, in kJ/mol", "methods_and_checks": ["Single points, in Gaussian bases, on PBE0-D3(BJ) structures, with shared vibrational and spin–orbit terms. CCSD(T) is in a triple-zeta basis, with MP2's correction to quadruple zeta. A member may never have been made. The check that follows covers only the members that are marked as within it. On 16 measured enthalpies of reductive elimination (of H2, CH4, SiH4 or a halogen, mostly from groups 13 and 14), ωB97M-V is off by a mean of 11 kJ/mol (3.7%), and passes the marks that were set beforehand."], "members": [{"member": "Mo(NEtMe)5 (X = NEtMe, ethylmethylamido)", "ωB97M-V": 65.2, "PBE0-D3(BJ)": 77.5, "r²SCAN-D4": 68.5, "ωB97M(2)": 67.2}, {"member": "Mo(NEt2)5 (X = NEt2, diethylamido)", "ωB97M-V": 37.9, "PBE0-D3(BJ)": 49.2, "r²SCAN-D4": 43.0, "ωB97M(2)": 45.6}, {"member": "Mo(OEt)5 (X = OEt, ethoxo)", "ωB97M-V": 59.9, "PBE0-D3(BJ)": 73.3, "r²SCAN-D4": 67.4, "ωB97M(2)": 64.6}, {"member": "Mo(OiPr)5 (X = OiPr, isopropoxo)", "ωB97M-V": 67.6, "PBE0-D3(BJ)": 76.1, "r²SCAN-D4": 72.0, "ωB97M(2)": 73.1}, {"member": "Mo(OtBu)5 (X = OtBu, tert-butoxo)", "ωB97M-V": 55.5, "PBE0-D3(BJ)": 57.2, "r²SCAN-D4": 52.8, "ωB97M(2)": 57.8}], "agreement": {"margin": 4.0, "all methods": {"on_each_member's_sign": {"agree": 5, "disagree": 0}, "on_each_pair's_order": {"agree": 7, "disagree": 0, "too_close_to_tell": 3}}, "PBE0-D3(BJ) against ωB97M-V": {"on_each_member's_sign": {"agree": 5, "disagree": 0}, "on_each_pair's_order": {"agree": 8, "disagree": 0, "too_close_to_tell": 2}, "mean_difference": 9.44, "mean_absolute_difference_as_percent_of_the_mean_size": 16.5, "mean_absolute_difference_in_changes_between_members_as_percent_of_their_mean_size": 39.4}, "r²SCAN-D4 against ωB97M-V": {"on_each_member's_sign": {"agree": 5, "disagree": 0}, "on_each_pair's_order": {"agree": 8, "disagree": 0, "too_close_to_tell": 2}, "mean_difference": 3.52, "mean_absolute_difference_as_percent_of_the_mean_size": 8.0, "mean_absolute_difference_in_changes_between_members_as_percent_of_their_mean_size": 32.1}, "ωB97M(2) against ωB97M-V": {"on_each_member's_sign": {"agree": 5, "disagree": 0}, "on_each_pair's_order": {"agree": 8, "disagree": 0, "too_close_to_tell": 2}, "mean_difference": 4.44, "mean_absolute_difference_as_percent_of_the_mean_size": 7.8, "mean_absolute_difference_in_changes_between_members_as_percent_of_their_mean_size": 21.1}}}, {"quantity": "the saddle point's enthalpy over the separate reactants at 298 K, in kJ/mol", "methods_and_checks": ["Single points, in Gaussian bases, on PBE0-D3(BJ) structures, with shared vibrational and spin–orbit terms. CCSD(T) is in a triple-zeta basis, with MP2's correction to quadruple zeta. A member may never have been made. The check that follows covers only the members that are marked as within it. A check on 9 measured activation energies (of β-hydride elimination from alkyls of B, Al and Ga, and of the decay of SiH4, Si2H6 and GeH4) missed its marks, as only 5 gave a saddle in PBE0. With ωB97M-V added for such saddles, 9 of the same cases give one, and ωB97M-V is off by a mean of 10 kJ/mol (6.3%), and most on Si2H6, whose saddle lies under its products. Its changes between like molecules are 83% off, and too few are clear for a verdict."], "members": [{"member": "Mo(NEtMe)5 (X = NEtMe, ethylmethylamido)", "ωB97M-V": 270.1, "PBE0-D3(BJ)": 255.6, "r²SCAN-D4": 243.7, "ωB97M(2)": 263.7}, {"member": "Mo(NEt2)5 (X = NEt2, diethylamido)", "ωB97M-V": 264.8, "PBE0-D3(BJ)": 257.7, "r²SCAN-D4": 251.9, "ωB97M(2)": 272.7}, {"member": "Mo(OEt)5 (X = OEt, ethoxo)", "ωB97M-V": 230.1, "PBE0-D3(BJ)": 233.6, "r²SCAN-D4": 223.7, "ωB97M(2)": 228.8}], "agreement": {"margin": 4.0, "all methods": {"on_each_member's_sign": {"agree": 3, "disagree": 0}, "on_each_pair's_order": {"agree": 2, "disagree": 1}}, "PBE0-D3(BJ) against ωB97M-V": {"on_each_member's_sign": {"agree": 3, "disagree": 0}, "on_each_pair's_order": {"agree": 2, "disagree": 0, "too_close_to_tell": 1}, "mean_difference": -6.03, "mean_absolute_difference_as_percent_of_the_mean_size": 3.3, "mean_absolute_difference_in_changes_between_members_as_percent_of_their_mean_size": 45.0}, "r²SCAN-D4 against ωB97M-V": {"on_each_member's_sign": {"agree": 3, "disagree": 0}, "on_each_pair's_order": {"agree": 2, "disagree": 1}, "mean_difference": -15.2, "mean_absolute_difference_as_percent_of_the_mean_size": 6.0, "mean_absolute_difference_in_changes_between_members_as_percent_of_their_mean_size": 50.0}, "ωB97M(2) against ωB97M-V": {"on_each_member's_sign": {"agree": 3, "disagree": 0}, "on_each_pair's_order": {"agree": 2, "disagree": 1}, "mean_difference": 0.0667, "mean_absolute_difference_as_percent_of_the_mean_size": 2.0, "mean_absolute_difference_in_changes_between_members_as_percent_of_their_mean_size": 35.8}}}]}